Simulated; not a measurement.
{"material": "amorphous Si₂N₂O", "defect": "interstitial H", "method": "These results are calculated by density functional theory, in the hybrid HSE06 unless a key names another functional. The film is modelled by 6 periodic cells, with no surface, which were chosen from 32 for a low energy, a wide gap and few dangling bonds. First the learned potential PET-MAD-S 1.6 quenched 1 from the melt at about 60 K/ps, with springs to keep hot anions from pairing; learned NEP potentials quenched 5 from the melt at about 4 K/ps and a chosen density, with springs against gas molecules, and the learned PET-MAD-S 1.6 annealed those. r²SCAN then aged each by keeping whichever of over 100 local disturbances lowered it, and r²SCAN+rVV10 relaxed it to zero stress. Plain r²SCAN then relaxed its atoms once more. Each site is a random hollow of a cell. The film only relaxes about the defect, and isn't melted or annealed with it, so an impurity that was there during growth may be bonded otherwise. The search can move the defect by a bond or more, and to another place at each charge. Our plane-wave PAW DFT code relaxed each charge at fixed volume and spin, first in r²SCAN (500 eV) from distorted starts and from the neighbouring charges' structures, and then in HSE06 (450 eV) from the best of those, at the k-point (¼, ¼, ¼), with Γ too for the band edges. Spin–orbit coupling and zero-point motion are left out. Charged cells have Kumagai and Oba's correction, and vertical levels that of Gake et al., both in our own code, with the film's dielectric constants from perturbation theory in r²SCAN, at Γ in one to three of its cells.", "known_error": "In our tests, mostly on vacancies, H and main-group guests in oxides and nitrides, a site's thermodynamic level in HSE06 moved by 0.05 eV in VASP at the same structures (root mean square), by 0.2 in a cell four times as large, and by 0.2 with 60% more starts, which moved a mean of six sites by 0.1. Most hardly moved, and a few by 1 eV or more. Those starts moved HSE06's vertical levels by 0.4 eV, and formation energies in both HSE06 and r²SCAN by 0.2, apart from two sites in Si₃N₄. Where we compared them, HSE06's gaps of such cells lay from about 1.5 eV under measured ones (SiO₂ and AlN) to about 1 over (Nb₂O₅), so whether a level near an edge is in a real film's gap isn't settled.", "check_against_measurements": "We found no measured level of an identified defect in an amorphous nitride. In HSE06, eleven vertical levels in amorphous oxides were 0.9 eV from measured absorption, photoemission and detrapping energies (root mean square), which misses our bar of 0.6, though an absorption also has the attraction that these leave out. The error in a change was 1.2 eV, against 2.1 for predicting none. HSE06's thermodynamic levels in two silicate glasses failed against redox potentials in melts: under 80% of pairs were in order, and changes were worse than predicting none. A melt compensates each charge and these cells don't, and the errors follow the defect's charge, by about 1 eV for each unit.", "definitions": "A level is the Fermi level at which two relaxed charges are equal in energy, whatever barrier lies between them. A vertical level keeps the atoms of its first charge, and has no attraction between electron and hole. Each method's edges are its own highest filled and lowest empty levels of the same cell with nothing added. They can be tail states, and they and the film's own traps can lie on the miscoordinated atoms that a fast quench leaves. U is the level at which a charge gains an electron less that at which it loses one. It is given only at sites where every carrier is on or beside the defect, so its mean needn't be the difference of the mean levels. A carrier counts as spread if under about half of it lies in a sphere of 15 atoms' volume. So small a cell can't hold a shallow, hydrogen-like state. A state with no unpaired electron is spin-restricted. Each method has its own state of each charge, which is the lowest that it found, except that one with a spread carrier has to be 0.7 eV lower to count, and one with a carrier trapped elsewhere 0.5 eV. Charges that weren't tried can be lower, as the film itself can trap further carriers. A bond is any contact within 0.45 Å of the covalent radii's sum that no third atom bridges at over 80°. Formation energies have the Fermi level at the method's own valence edge, and exchange atoms with H₂ molecules. They leave out what the glass itself gained, where undoing the defect shows a gain. An atom's spin or share is that in its Voronoi cell.", "charges_tried": ["+1", "0", "−1"], "site": "12 of 12", "place_angstrom": [9.72, 5.5, 6.36], "the_host_cells_atoms_by_number_of_bonds_in_r2scan": {"N": {"3": 44}, "O": {"2": 20, "3": 2}, "Si": {"4": 42, "5": 2}}, "structure_before_relaxing_made_from_the_r2scan_host": {"lattice_angstrom": [[10.602, 0.083, -0.054], [0.084, 11.062, -0.032], [-0.054, -0.032, 10.816]], "positions_angstrom": {"N1": [1.18, 4.73, 6.43], "N2": [1.58, 5.72, 3.87], "N3": [7.95, 3.45, 2.6], "N4": [6.39, 2.63, 0.89], "N5": [0.71, 10.54, 4.69], "N6": [7.68, 6.04, 6.36], "N7": [5.09, 1.87, 3.32], "N8": [0.5, 0.35, 10.41], "N9": [1.75, 10.67, 7.6], "N10": [3.73, 3.99, 5.15], "N11": [10.57, 3.55, 3.62], "N12": [10.17, 7.51, 6.52], "N13": [0.47, 1.92, 6.33], "N14": [1.13, 6.64, 10.46], "N15": [5.77, 1.3, 9.47], "N16": [9.42, 2.08, 1.14], "N17": [5.32, 9.5, 9.59], "N18": [10.58, 5.58, 1.64], "N19": [3.13, 9.51, 5.32], "N20": [6.38, 7.42, 2.72], "N21": [7.07, 0.59, 7.64], "N22": [2.62, 10.17, 10.61], "N23": [6.09, 7.38, 8.45], "N24": [8.04, 8.15, 4.47], "N25": [5.72, 9.97, 3.44], "N26": [0.22, 8.9, 9.09], "N27": [7.38, 8.5, 0.16], "N28": [8.34, 10.9, 10.56], "N29": [8.08, 9.09, 7.98], "N30": [3.73, 8.57, 7.42], "N31": [8.54, 4.3, 10.58], "N32": [3.04, 10.73, 2.77], "N33": [9.77, 10.49, 6.89], "N34": [2.86, 6.34, 1.61], "N35": [1.71, 4.02, 0.22], "N36": [4.87, 0.29, 1.04], "N37": [4.46, 8.61, 1.33], "N38": [9.27, 6.07, 4.09], "N39": [8.59, 10.11, 2.65], "N40": [3.58, 7.42, 9.87], "N41": [3.68, 2.65, 10.72], "N42": [8.71, 1.93, 9.42], "N43": [9.44, 1.37, 3.97], "N44": [8.12, 6.32, 1.61], "O45": [0.46, 10.69, 2.09], "O46": [4.87, 2.58, 7.28], "O47": [5.35, 7.4, 5.78], "O48": [2.03, 2.79, 8.4], "O49": [5.41, 4.29, 3.02], "O50": [7.57, 10.56, 5.29], "O51": [3.0, 5.02, 9.05], "O52": [4.33, 0.14, 7.2], "O53": [5.16, 5.25, 7.16], "O54": [7.67, 3.92, 7.96], "O55": [6.46, 3.69, 5.6], "O56": [5.51, 6.3, 0.45], "O57": [1.63, 7.01, 8.02], "O58": [2.65, 6.65, 5.86], "O59": [9.03, 3.58, 5.77], "O60": [1.61, 8.43, 3.27], "O61": [1.81, 1.58, 1.53], "O62": [2.93, 3.52, 2.62], "O63": [3.9, 7.56, 3.81], "O64": [10.26, 3.92, 8.35], "O65": [10.0, 8.79, 0.72], "O66": [9.3, 6.73, 10.06], "Si67": [0.99, 6.46, 6.71], "Si68": [0.83, 3.27, 7.41], "Si69": [1.46, 5.56, 0.87], "Si70": [4.6, 0.22, 2.77], "Si71": [0.49, 0.11, 6.39], "Si72": [4.19, 3.35, 3.59], "Si73": [10.58, 5.25, 3.33], "Si74": [7.97, 6.9, 3.22], "Si75": [5.02, 3.87, 6.34], "Si76": [5.09, 8.48, 2.91], "Si77": [1.33, 10.3, 9.33], "Si78": [4.08, 7.1, 0.64], "Si79": [2.56, 2.9, 1.18], "Si80": [10.09, 2.6, 5.0], "Si81": [8.82, 3.58, 9.04], "Si82": [7.42, 0.81, 9.34], "Si83": [8.55, 9.61, 0.88], "Si84": [2.66, 3.58, 9.68], "Si85": [7.76, 4.31, 6.38], "Si86": [2.15, 9.88, 3.95], "Si87": [10.47, 7.86, 10.28], "Si88": [4.6, 8.18, 8.77], "Si89": [8.03, 3.11, 0.84], "Si90": [3.24, 10.12, 6.94], "Si91": [9.8, 8.94, 7.67], "Si92": [5.43, 1.14, 7.81], "Si93": [4.38, 9.95, 0.17], "Si94": [2.38, 5.04, 5.22], "Si95": [8.05, 10.49, 6.83], "Si96": [1.72, 11.09, 1.07], "Si97": [9.41, 2.57, 2.75], "Si98": [3.81, 7.97, 5.78], "Si99": [6.9, 8.67, 9.28], "Si100": [6.31, 2.99, 2.57], "Si101": [2.34, 6.48, 9.31], "Si102": [8.84, 7.02, 5.48], "Si103": [10.1, 10.91, 3.35], "Si104": [6.14, 6.57, 6.96], "Si105": [2.43, 7.05, 3.11], "Si106": [5.16, 1.74, 0.12], "Si107": [7.42, 9.69, 3.92], "Si108": [9.22, 5.72, 0.52], "Si109": [6.75, 7.16, 1.07], "Si110": [9.57, 1.02, 10.62], "H111": [9.72, 5.5, 6.36]}}, "gap_in_hse06_ev": 4.62, "gap_in_r2scan_ev": 3.67, "levels": [{"charges": "+1/0", "above_valence_edge_in_hse06_ev": 3.14, "below_conduction_edge_in_hse06_ev": 1.48, "above_valence_edge_in_r2scan_ev": 2.23, "notes_on_hse06": ["Here a carrier lies mainly on the film's atoms beyond the defect's first neighbours at charge 0, in a trap that the film has anyway or that the defect made."]}, {"charges": "0/−1", "above_valence_edge_in_hse06_ev": 1.35, "below_conduction_edge_in_hse06_ev": 3.27, "above_valence_edge_in_r2scan_ev": 0.78, "notes_on_hse06": ["Here a carrier lies mainly on the film's atoms beyond the defect's first neighbours at charge 0, in a trap that the film has anyway or that the defect made."]}, {"charges": "+1/−1", "above_valence_edge_in_hse06_ev": 2.24, "below_conduction_edge_in_hse06_ev": 2.38, "above_valence_edge_in_r2scan_ev": 1.5}], "states_in_hse06": [{"charge": "+1", "unpaired_electrons": 0, "carriers": "on or beside the defect", "lowest_of_the_charges_tried_at_fermi_levels": "below 2.24 eV", "formation_energy_in_hse06_ev": -2.98, "formation_energy_in_r2scan_ev": -2.23, "correction_included_in_hse06_ev": 0.16, "bonds_of_the_added_H": "N at 1.00 Å", "unpaired_electrons_tried_in_either_method": [0], "starts": {"HSE06": 1, "r²SCAN": 20}, "largest_force_ev_per_angstrom": 0.024, "relaxed_positions_of_atoms_that_moved_over_0.15_angstrom": {"N1": [1.09, 5.0, 6.33], "N8": [0.21, 0.79, 9.44], "N13": [0.34, 1.67, 6.49], "N15": [5.64, 1.19, 9.49], "N22": [2.41, 10.25, 10.65], "N42": [8.31, 2.09, 9.73], "O48": [2.06, 2.57, 8.53], "O51": [2.85, 4.98, 8.92], "O61": [1.74, 1.53, 1.22], "O62": [2.88, 3.33, 2.67], "O64": [10.21, 3.45, 8.48], "Si67": [1.01, 6.66, 6.67], "Si68": [0.55, 2.05, 8.23], "Si71": [0.44, -0.07, 6.32], "Si77": [1.23, 10.37, 9.24], "Si89": [8.06, 2.98, 0.75], "Si96": [1.99, 11.02, 1.42], "H111": [11.25, 4.39, 6.84]}}, {"charge": "0", "unpaired_electrons": 1, "carriers": "some trapped elsewhere in the film", "formation_energy_in_hse06_ev": 0.16, "formation_energy_in_r2scan_ev": 0.0, "bonds_of_the_added_H": "Si at 1.45 Å", "atoms_with_most_spin": [{"atom": "N32", "spin": 0.79, "from_the_added_atom_angstrom": 8.2, "bonds": "Si at 1.71, Si at 1.72 Å"}, {"atom": "N19", "spin": 0.11, "from_the_added_atom_angstrom": 6.0, "bonds": "Si at 1.70, Si at 1.72, Si at 1.75 Å"}], "unpaired_electrons_tried_in_either_method": [1], "starts": {"HSE06": 2, "r²SCAN": 16}, "largest_force_ev_per_angstrom": 0.015, "relaxed_positions_of_atoms_that_moved_over_0.15_angstrom": {"N8": [0.35, 0.37, 10.21], "N15": [5.62, 1.19, 9.49], "N32": [3.27, 10.87, 3.32], "N42": [8.41, 1.99, 9.61], "O47": [5.5, 7.53, 5.83], "O57": [1.66, 6.9, 7.85], "O58": [3.1, 6.48, 5.87], "O61": [1.97, 1.43, 1.47], "O64": [10.27, 3.45, 8.39], "Si67": [0.39, 6.12, 7.25], "Si70": [4.76, 0.29, 2.86], "Si77": [1.27, 10.24, 9.21], "Si82": [7.26, 0.75, 9.38], "Si94": [2.39, 5.13, 5.37], "Si96": [1.48, 11.17, 0.75], "H111": [10.12, 5.66, 8.22]}}, {"charge": "−1", "unpaired_electrons": 0, "lowest_of_the_charges_tried_at_fermi_levels": "above 2.24 eV", "formation_energy_in_hse06_ev": 1.51, "formation_energy_in_r2scan_ev": 0.78, "correction_included_in_hse06_ev": 0.21, "bonds_of_the_added_H": "Si at 1.45 Å", "unpaired_electrons_tried_in_either_method": [0], "starts": {"HSE06": 1, "r²SCAN": 11}, "largest_force_ev_per_angstrom": 0.008, "relaxed_positions_of_atoms_that_moved_over_0.15_angstrom": {"N42": [8.55, 1.94, 9.57], "O47": [5.49, 7.53, 5.8], "O57": [1.66, 6.93, 7.85], "O58": [3.09, 6.52, 5.84], "O64": [10.31, 3.52, 8.41], "Si67": [0.39, 6.14, 7.25], "Si94": [2.39, 5.15, 5.37], "H111": [10.13, 5.69, 8.23]}}]}